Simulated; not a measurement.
{"formula": "GeTe", "space_group": "R3m", "property": "point defect", "of": {"defect": "Sc on Ge's site"}, "method": {"name": "r²SCAN+rVV10 supercell at one k-point, searched from several starting structures in PBEsol, corrected for its size, and set against HSE06's band edges, with the energies of the states that are stable or nearly so from a larger supercell of 100 atoms", "program": "VASP 6.6.1, with our DFT code for the band edges and the permittivity, and pydefect 0.10.1 for the correction", "known_error": "Twenty donors' levels were 0.15 eV from measured ones on average, but the seven deeper than 0.1 eV were 0.4 off and the worst 1.4; formation energies were 0.5 eV off for Schottky and Frenkel pairs, nearly all in halides, and a like calculation of neutral oxygen vacancies was 0.8 eV off; those tests had no larger supercell. This method failed a later check on impurities in Ge, which was that check's only host with a gap under 1 eV. It missed 7 of 21 measured levels, and we allowed at most a fifth. With each missed one put at a band edge, it was off by 24% of the gap on average, and a guess of mid-gap by 23%. That leaves out 9 more, which it hadn't settled or hadn't been run for. This method failed a later check on 3d metals on a host atom's site, though it would have passed without the cases in Ge. It missed 8 of 35 measured levels, and we allowed at most a fifth. With each missed one put at a band edge, it was off by 19% of the gap on average, and a guess of mid-gap by 23%. That leaves out 10 more, which it hadn't been run for. Of the 19 in hosts other than Ge it missed 1, and was off by 10%, against that guess's 24%."}, "notes": ["Charges from +1 to −1 were calculated, in a supercell of 50 atoms whose images lie 10.8 Å apart. There, at one mean-value k-point, away from Γ, VASP relaxed twelve defect structures with PBEsol, and then, with r²SCAN+rVV10, the best at each charge that the defect held. A relaxation stops, often at its first step in the second functional, once it is predicted to gain under 4 meV more in the first or 8 meV in the second, and that gain is counted. One that runs out of steps may have up to 50 meV left. The size correction (after Kumagai and Oba) uses a static permittivity of 39 to 104 by axis.", "Only the nearest neighbours are listed, so longer bonds may be left out.", "The remaining notes are on the crystal's structure and ground state.", "A real form can lie above another if it is made at high pressure or temperature. DFT can also misrank two forms, as r²SCAN puts rutile above anatase, and hcp Co above bcc.", "Without spin–orbit coupling, a narrow gap in r²SCAN+rVV10 of a compound of Sb, Te, Hg or Tl can be too wide as well as too narrow."], "caution": "Some of these results are doubtful; see the notes after them.", "structure": {"cell": {"a": 4.172, "c": 10.81}, "sites": [["Ge", "3a", 0, 0, 0], ["Te", "3a", 0, 0, 0.4677]], "relaxed_in": "r²SCAN+rVV10", "starting_structure": "a calculated one from the Materials Project"}, "values": {"host_band_gap_eV": 0.73, "stable_charges": [1, 0], "further_charges_may_be_stable": true, "transition_levels": [{"charges": "+1/0", "above_valence_band_eV": 0.72, "below_conduction_band_eV": 0.0, "kind": "shallow donor"}], "formation_energy_with_fermi_level_at_valence_band_top_eV": {"+1": 0.54, "0": 1.27}, "formation_energy_with_fermi_level_in_mid_gap_eV": 0.9, "growth_for_these_energies": {"favours_the_defect": "most", "chemical_potentials_from_elements_at_0_K_eV": {"Sc": -3.47, "Ge": 0.0}, "in_equilibrium_with": ["elemental Ge", "solid Sc₂Te₃ from the Materials Project"]}}, "ground_state": {"method": "r²SCAN+rVV10", "program": "our DFT code", "energy_above_hull_meV_per_atom": 24, "magnetic_order": "none"}, "notes_on_the_results": {"notes": ["Aligned by the mean electrostatic potential, HSE06's valence-band top lies 0.09 eV below r²SCAN+rVV10's, and its conduction-band bottom 0.12 eV above r²SCAN+rVV10's, whose gap is 0.52 eV with the supercell's settings. These values leave out spin–orbit coupling, which narrows the ground state's gap by 0.08 eV. Unless it is said below, a deep level stays put while those edges move, so its depth changes by that edge's shift.", "With r²SCAN+rVV10, VASP also relaxed the states that are stable or nearly so in a larger supercell, of 100 atoms whose images lie 14.0 Å apart, and corrected them likewise. That changed their energies by −0.20 eV at +1. The results include those changes, while the structures and any other state's energy are the first cell's. Counting from the valence-band top, the first cell alone gave (+1/0) shallow, under 0.01 eV from the conduction-band bottom by a hydrogen-like model. A still larger cell might move the formation energy by up to as much again, either way.", "The level (+1/0) is shallow: no deeper state of its electron was found by a search that began in PBEsol, and a hydrogen-like model with a calculated band mass of 0.19 free-electron masses binds it by under 0.01 eV.", "At a charge of +1, it has 6 Te at 2.95 to 2.97 Å, where Ge had 6 Te at 2.81 to 3.23 Å, and lies 0.3 Å off the site.", "Where Sc has a partly filled d or f shell, its levels are less sure, since r²SCAN misplaces such a shell. At a charge of −1 the extra electrons spread widely from each of the search's usual starting structures that settled in PBEsol, whose conduction band lies too low. So four distorted starting structures were relaxed again at a k-point where that band lies 0.08 eV higher. None gave a settled structure with those electrons localised in the gap. A DX centre isn't ruled out.", "With the Fermi level at the valence-band top, the formation energy is 2.65 eV at a charge of −1. By these runs that charge is never stable, and in a larger cell the defect may not keep it.", "The functionals r²SCAN+rVV10, HSE06 and DD-RSH-CAM agree that this defect can turn positive (a donor level), and that it is stable at a charge of +1 and 0. A level counts here however deep it is, and needn't dope the crystal. Further charges may be stable in each. The one level that can be compared is (+1/0): r²SCAN+rVV10, HSE06 and DD-RSH-CAM make it shallow by the same hydrogen-like model, and differ by 1% of the gap. These results aren't independent: each hybrid starts from r²SCAN+rVV10's structures and spins and tries no other charge, and r²SCAN+rVV10 takes HSE06's band edges.", "Across a series of dopants on Ge's site in this crystal, r²SCAN+rVV10 and HSE06 agree on the trend of the levels that both give as values. Among 13 dopants, 33 pairs of those levels have the same charges and lie at least 5% of the gap apart in some functional, and both put 33 of these pairs in the same order. That leaves out any level that one of them doesn't settle, on which they may agree less. On whether a dopant can turn positive, negative, both or neither anywhere in the gap, they agree for 17 of the 21 whose stable charges both give. DD-RSH-CAM has too few of those levels to be compared.", "The remaining notes are on the crystal's structure and ground state.", "The crystal lies 24 meV per atom above another structure of this formula, one from Alexandria in space group R-3m, whose strongest bonds, judged by their lengths, form layers."]}, "run_times": {"this_property": ["Our DFT code, r²SCAN single point, 2 runs (2 atoms): 4 s (9×9×9 k-mesh) and 7 s (196 k-points) on 4 vCPUs (Intel Xeon).", "Our DFT code, r²SCAN single point with band energies, 4 runs (2 atoms): from 4 s (432 k-points, bands at 45 k-points) to 12 s (432 k-points, bands at 249 k-points) on 4 vCPUs, summing to 24 s.", "Our DFT code, HSE06 single point with band energies (2 atoms, 7×7×7 k-mesh, bands at 8 k-points): 24 s on 16 vCPUs (AMD EPYC).", "Our DFT code, r²SCAN DFPT Γ-point phonons, permittivity and Born charges with their ground state (2 atoms, 9×9×9 k-mesh, 18×18×18 k-mesh for the density and further k-points of its own for the field's response): 2.0 min on 4 vCPUs (AMD EPYC).", "pydefect, finite-size charge corrections, 13 runs: 2 to 3 s each on 4 vCPUs (AMD EPYC), summing to 27 s.", "Its runs, timed or not, include those on the perfect crystal, and any on an element, but not those behind its hull of competing phases."]}}